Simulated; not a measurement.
{"material": "amorphous SiO₂/largely crystalline HfO₂ with an oxide layer of 50% Lu and 50% Sr", "family": "dipole layers between amorphous silica and largely crystalline hafnia", "design": {"dopant": "Sr", "codopant": "Lu", "share": 50}, "added_cations_1e14_per_cm2": {"Lu": 3.63, "Sr": 3.63}, "method": "Learned potentials made this structure. NEP89 quenched the two films, and PET-MAD relaxed them, and then, with every mass set to 25 u, melted the middle of the stack at 5000 K, held it at 3200 K for 4.5 ps, cooled it to 1400 K in 9 ps and then to 100 K, and relaxed it. r²SCAN at 500 eV (PAW, Γ point, dipole correction) then relaxed it for up to 12 steps, towards 0.12 eV/Å. Atoms tagged 0 stayed where the potentials put them, and those tagged 2 moved as one body. The undoped stacks' and crystalline oxides' values were calculated beforehand in the DFT code, with the same PAW files. A threshold shift is the vacuum step of a blank, which is the same stack with a layer of HfO₂, less this stack's.", "check_against_measurements": "This method missed its check: for six elements, differences between mean shifts were 0.32 V off, where 0.25 was allowed and predicting no change gives 0.44. That supports a large change's direction, and not its size. The other quantities are unchecked. No measured shift was compared for Lu. Measured with Sr alone, in other stacks: the most negative of five caps of unknown dose (Kirsch et al., Applied Physics Letters, 2008), whose shifts were 0.25 to 0.6 V in size (Sivasubramani et al., VLSI Symposium 2007).", "limits": "There is no silicon channel, gate metal or fixed charge, and the layer was put at the interface by hand. The potentials have no explicit long-range electrostatics. PET-MAD's energies favour large dipoles more than r²SCAN's do, so it probably exaggerates differences between layers. The slab's free faces can set its gap. The melt's height is fixed by an assumed volume for each oxide, which the added thickness mostly repeats.", "note": "This is one small glass. Its step scatters from glass to glass by 0.6 to 1.2 V, depending on the layer, so only the mean of many is a prediction. A state's shares are as the DFT code divides it among the atoms, and another division would give other shares.", "zero_of_the_shifts": "The blank only adds HfO₂ to HfO₂, which should shift nothing, yet its vacuum step lies 0.26 ± 0.05 V from that of the stack with no layer, for an unknown cause. So the zero of these shifts is unsure by about that much, and those from the blank were mostly more negative than the measured ones.", "threshold_shift_of_all_cells_V": {"mean": -0.801, "standard_error": 0.08, "cells": 128, "mean_from_the_stack_with_no_layer": -0.537}, "r2SCAN": {"vacuum_step_hafnia_less_silica_eV": -0.754, "slab_gap_eV": 4.022, "highest_filled_state_shares": {"O": 0.93, "Si": 0.0, "Hf": 0.03, "Lu": 0.03, "Sr": 0.0}, "lowest_empty_state_shares": {"O": 0.39, "Si": 0.0, "Hf": 0.6, "Lu": 0.0, "Sr": 0.0}, "threshold_shift_V": -0.3, "largest_force_left_eV_per_angstrom": 0.117, "dopants": {"Lu": {"effective_coordination_number": 4.83, "oxygen_bond_angstrom": 2.184, "share_of_its_oxygens_on_Si": 0.3, "share_of_its_oxygens_on_Hf": 0.65}, "Sr": {"effective_coordination_number": 5.53, "oxygen_bond_angstrom": 2.531, "share_of_its_oxygens_on_Si": 0.38, "share_of_its_oxygens_on_Hf": 0.67}}, "Si_O_Si_bridges": 44, "oxygens_on_one_Si": 8, "O_O_bonds": 0}, "structure_from_the_learned_potentials": {"cell_angstrom": [10.5, 10.5, 29.0], "elements": "O Si O O O Si Si Si Si O O Si O O Si O O Si O O O Si O O O O O Si Si Si O O O O O Si O Si O Si O O O Si Si O O O Si Si O O Si O Si O O O O O O Si O O Si O O O O O O Si Hf O O Hf O Hf O Hf O O Hf O Hf O O O O O Hf Hf Hf O O Hf O O O Hf O Hf O Hf O O O O Hf Hf Hf Hf O Hf O O O Hf O O O O O Hf O Hf O O O O Hf O O O O Hf O O O O O Hf O O O Lu O O Lu O O Sr Lu Sr O Lu O O O O Sr Sr", "tags": "000101101000011110101101111000110100010111000001100111101000011001010111222211211122221111112221221122221111221112222112212122111112211121222211111111111111111111", "positions_angstrom": [[9.705, 2.914, 5.244], [5.353, 4.503, 6.655], [2.316, 9.972, 5.769], [4.398, 1.873, 9.639], [0.91, 6.389, 7.585], [10.474, 6.871, 10.961], [1.393, 9.296, 12.006], [0.956, 6.766, 5.986], [2.814, 6.978, 13.361], [6.154, 0.969, 7.851], [7.594, 1.298, 5.682], [10.492, 2.656, 8.395], [0.578, 3.699, 7.299], [7.407, 8.772, 10.045], [4.901, 2.614, 11.0], [1.248, 7.082, 9.974], [1.687, 9.86, 10.454], [9.18, 1.547, 6.021], [1.048, 10.481, 13.013], [6.654, 5.392, 6.276], [1.361, 3.484, 11.662], [5.585, 7.03, 15.164], [1.204, 1.643, 8.773], [0.242, 8.093, 12.006], [10.242, 5.361, 11.616], [5.068, 1.744, 12.328], [9.29, 2.62, 11.765], [7.882, 5.614, 7.281], [3.874, 9.891, 6.306], [2.011, 6.292, 8.771], [0.358, 1.74, 15.111], [6.497, 6.214, 9.996], [5.508, 2.968, 6.138], [4.425, 7.075, 13.899], [10.183, 0.298, 5.671], [0.75, 9.684, 6.234], [4.953, 0.424, 5.603], [7.674, 7.288, 9.544], [9.308, 1.839, 7.62], [2.53, 4.574, 11.199], [9.931, 0.431, 10.104], [3.863, 3.771, 11.459], [0.666, 5.363, 5.162], [6.073, 1.426, 6.285], [3.725, 6.947, 6.468], [9.153, 5.271, 6.437], [5.13, 4.514, 8.276], [2.364, 4.926, 9.617], [10.314, 3.783, 11.198], [10.303, 4.247, 5.978], [4.221, 5.457, 6.011], [10.076, 3.596, 9.623], [0.831, 0.1, 9.265], [7.447, 0.828, 10.746], [6.329, 4.685, 9.394], [3.804, 10.355, 7.87], [8.915, 0.319, 12.713], [2.442, 7.147, 5.532], [4.506, 8.368, 6.231], [0.769, 9.697, 7.868], [0.193, 8.203, 5.769], [6.59, 9.898, 10.876], [6.232, 9.56, 12.373], [7.91, 7.113, 7.932], [4.909, 0.551, 8.82], [2.774, 8.482, 12.583], [7.689, 4.542, 8.502], [5.255, 10.01, 9.975], [3.37, 6.848, 8.064], [2.606, 5.855, 12.196], [9.111, 6.976, 10.166], [8.985, 1.004, 11.277], [0.932, 6.606, 23.399], [0.924, 2.604, 21.831], [0.932, 5.129, 22.015], [4.43, 1.352, 23.411], [9.26, 1.302, 19.662], [4.62, 0.284, 19.455], [2.682, 5.455, 23.831], [0.876, 0.886, 19.757], [0.64, 5.096, 17.645], [7.91, 5.63, 17.898], [6.179, 4.015, 22.305], [6.182, 0.204, 23.838], [0.928, 1.349, 23.411], [7.928, 10.382, 22.017], [6.31, 3.013, 15.567], [0.962, 2.816, 18.821], [6.139, 9.44, 20.191], [2.727, 4.074, 20.202], [3.167, 2.869, 18.259], [7.843, 2.853, 19.708], [7.93, 6.605, 23.402], [4.426, 7.853, 21.824], [0.93, 10.384, 22.01], [0.823, 4.831, 19.576], [2.679, 2.646, 23.785], [7.925, 2.605, 21.825], [5.881, 6.774, 19.488], [8.001, 10.094, 19.514], [6.182, 7.895, 23.779], [7.929, 1.354, 23.409], [4.431, 10.38, 22.022], [2.68, 4.013, 22.309], [9.995, 9.438, 20.137], [1.89, 6.813, 14.62], [6.017, 8.59, 15.243], [6.35, 4.22, 20.205], [6.18, 9.267, 22.307], [9.679, 9.27, 22.295], [7.452, 4.555, 16.259], [9.804, 0.225, 14.542], [9.244, 4.418, 15.637], [4.43, 6.6, 23.406], [2.674, 7.898, 23.776], [9.672, 2.649, 23.787], [7.926, 7.855, 21.816], [1.12, 8.057, 19.573], [2.478, 6.477, 19.632], [9.681, 5.46, 23.829], [4.429, 5.129, 22.016], [7.186, 10.164, 17.66], [9.68, 7.9, 23.766], [4.333, 5.585, 19.849], [4.426, 2.601, 21.826], [2.678, 9.266, 22.301], [4.227, 9.482, 18.07], [1.387, 7.919, 17.608], [2.95, 1.392, 19.709], [1.02, 0.3, 17.948], [7.981, 6.388, 19.708], [9.681, 0.205, 23.827], [6.18, 5.454, 23.83], [10.109, 6.586, 19.732], [6.771, 5.966, 14.948], [6.734, 1.484, 16.874], [2.675, 0.203, 23.83], [2.348, 3.183, 16.454], [7.929, 5.132, 22.014], [0.932, 7.854, 21.813], [6.177, 2.646, 23.78], [9.678, 4.017, 22.31], [8.067, 8.124, 18.791], [3.37, 10.4, 14.993], [2.411, 9.459, 20.211], [0.176, 3.114, 16.753], [0.022, 9.234, 15.547], [6.588, 1.307, 19.568], [5.929, 8.287, 17.859], [9.449, 4.136, 20.189], [4.234, 4.564, 18.187], [9.889, 6.999, 16.52], [1.949, 9.646, 16.5], [2.539, 1.91, 14.051], [7.965, 2.864, 17.643], [4.704, 9.385, 13.751], [4.767, 1.651, 17.784], [6.212, 3.566, 10.566], [4.925, 6.763, 16.608], [8.009, 0.896, 15.343], [7.147, 2.2, 13.429], [2.712, 5.875, 16.676]]}, "structure_after_r2SCAN": {"cell_angstrom": [10.5, 10.5, 29.0], "elements": "O Si O O O Si Si Si Si O O Si O O Si O O Si O O O Si O O O O O Si Si Si O O O O O Si O Si O Si O O O Si Si O O O Si Si O O Si O Si O O O O O O Si O O Si O O O O O O Si Hf O O Hf O Hf O Hf O O Hf O Hf O O O O O Hf Hf Hf O O Hf O O O Hf O Hf O Hf O O O O Hf Hf Hf Hf O Hf O O O Hf O O O O O Hf O Hf O O O O Hf O O O O Hf O O O O O Hf O O O Lu O O Lu O O Sr Lu Sr O Lu O O O O Sr Sr", "tags": "000101101000011110101101111000110100010111000001100111101000011001010111222211211122221111112221221122221111221112222112212122111112211121222211111111111111111111", "positions_angstrom": [[9.705, 2.914, 5.244], [5.353, 4.503, 6.655], [2.316, 9.972, 5.769], [4.361, 1.867, 9.593], [0.91, 6.389, 7.585], [10.495, 6.765, 10.976], [1.546, 9.109, 11.893], [0.956, 6.766, 5.986], [3.01, 6.835, 13.154], [6.154, 0.969, 7.851], [7.594, 1.298, 5.682], [10.492, 2.656, 8.395], [0.578, 3.699, 7.299], [7.434, 8.717, 10.097], [4.893, 2.644, 10.926], [1.258, 7.051, 9.978], [1.74, 9.801, 10.384], [9.18, 1.547, 6.021], [1.252, 10.216, 12.982], [6.654, 5.392, 6.276], [1.404, 3.333, 11.527], [5.881, 6.392, 14.668], [1.204, 1.643, 8.773], [0.337, 7.964, 12.019], [10.274, 5.248, 11.62], [4.944, 1.786, 12.252], [9.371, 2.468, 11.75], [7.882, 5.614, 7.281], [3.874, 9.891, 6.306], [2.011, 6.292, 8.771], [0.506, 1.202, 15.009], [6.504, 6.187, 10.005], [5.508, 2.968, 6.138], [4.654, 6.656, 13.476], [10.183, 0.298, 5.671], [0.75, 9.684, 6.234], [4.953, 0.424, 5.603], [7.699, 7.242, 9.56], [9.308, 1.839, 7.62], [2.504, 4.481, 11.091], [9.94, 0.352, 9.961], [3.949, 3.906, 11.258], [0.666, 5.363, 5.162], [6.073, 1.426, 6.285], [3.725, 6.947, 6.468], [9.153, 5.271, 6.437], [5.13, 4.514, 8.276], [2.285, 4.874, 9.529], [10.334, 3.674, 11.19], [10.303, 4.247, 5.978], [4.221, 5.457, 6.011], [10.024, 3.565, 9.618], [0.876, 0.084, 9.235], [7.499, 0.84, 10.645], [6.336, 4.664, 9.393], [3.804, 10.355, 7.87], [9.047, 0.03, 12.471], [2.442, 7.147, 5.532], [4.506, 8.368, 6.231], [0.769, 9.697, 7.868], [0.193, 8.203, 5.769], [6.652, 9.925, 10.825], [6.328, 9.762, 12.364], [7.91, 7.113, 7.932], [4.909, 0.551, 8.82], [2.982, 8.275, 12.297], [7.689, 4.542, 8.502], [5.299, 10.0, 9.952], [3.37, 6.848, 8.064], [2.446, 5.689, 12.174], [9.126, 6.892, 10.188], [9.053, 0.909, 11.163], [1.239, 6.134, 22.965], [1.231, 2.132, 21.397], [1.239, 4.657, 21.581], [4.737, 0.88, 22.978], [9.53, 0.814, 19.236], [4.658, -0.481, 19.016], [2.989, 4.983, 23.397], [1.12, 0.41, 19.339], [0.867, 4.67, 17.25], [8.114, 5.224, 17.478], [6.487, 3.543, 21.871], [6.489, -0.269, 23.404], [1.236, 0.876, 22.977], [8.235, 9.91, 21.583], [6.372, 2.562, 15.438], [1.196, 2.336, 18.424], [6.416, 9.028, 19.766], [3.012, 3.586, 19.778], [3.403, 2.324, 17.87], [8.17, 2.375, 19.274], [8.238, 6.132, 22.968], [4.734, 7.38, 21.39], [1.237, 9.912, 21.576], [1.12, 4.377, 19.163], [2.986, 2.173, 23.352], [8.232, 2.133, 21.392], [6.175, 6.274, 19.093], [8.269, 9.592, 19.051], [6.49, 7.423, 23.345], [8.236, 0.881, 22.976], [4.738, 9.908, 21.588], [2.987, 3.541, 21.876], [10.314, 8.969, 19.715], [2.304, 6.987, 14.558], [6.368, 7.93, 14.901], [6.677, 3.768, 19.776], [6.487, 8.795, 21.873], [9.986, 8.797, 21.862], [7.599, 4.103, 15.899], [9.835, -0.166, 14.326], [9.381, 3.97, 15.222], [4.738, 6.128, 22.972], [2.981, 7.426, 23.342], [9.98, 2.177, 23.354], [8.233, 7.383, 21.383], [1.414, 7.593, 19.141], [2.769, 5.973, 19.141], [9.988, 4.988, 23.395], [4.736, 4.656, 21.582], [7.456, 9.598, 17.197], [9.988, 7.428, 23.332], [4.652, 5.053, 19.416], [4.734, 2.129, 21.392], [2.986, 8.794, 21.868], [4.53, 8.704, 17.617], [1.558, 7.423, 17.2], [3.158, 0.885, 19.356], [1.366, -0.325, 17.604], [8.26, 5.866, 19.358], [9.988, -0.267, 23.393], [6.488, 4.981, 23.396], [10.411, 6.132, 19.33], [6.991, 5.305, 14.287], [6.892, 1.015, 16.703], [2.983, -0.269, 23.396], [2.556, 2.776, 16.103], [8.237, 4.66, 21.58], [1.24, 7.382, 21.379], [6.484, 2.174, 23.346], [9.985, 3.545, 21.876], [8.369, 7.614, 18.419], [3.622, 9.997, 14.774], [2.861, 8.913, 19.776], [0.279, 2.736, 16.426], [-0.055, 8.743, 15.236], [6.916, 0.87, 18.91], [6.312, 7.671, 17.356], [9.72, 3.716, 19.751], [4.547, 3.98, 17.796], [9.98, 6.555, 16.294], [1.972, 9.057, 15.907], [2.748, 1.551, 13.939], [8.308, 2.453, 17.234], [4.958, 8.975, 13.663], [4.867, 0.958, 17.407], [6.262, 3.491, 10.501], [5.333, 6.004, 16.131], [8.072, 0.493, 15.061], [7.1, 1.817, 13.266], [2.985, 5.461, 16.394]]}, "run_times": ["melt and quench of 2 cells with the learned potential PET-MAD, 64 runs (162 atoms): 1,963 to 6,374 s each on 4 vCPUs (AMD EPYC, Intel Xeon).", "r²SCAN relaxation, 128 runs (162 atoms): 132 to 959 s each on 16 vCPUs (AMD EPYC, Intel Xeon).", "HSE06 single point, 4 runs (162 atoms): 443 to 1,154 s each on 16 vCPUs (AMD EPYC, Intel Xeon)."]}